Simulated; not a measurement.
{"formula": "Y3Pt4In7", "space_group": "C2/m", "property": "plasma frequency and Fermi velocity", "method": {"name": "r²SCAN", "program": "The DFT code and BoltzTraP2 26.3.1", "known_error": "In our tests on 28 metals, its plasma frequencies missed the measured ones by 13% in the median and were mostly too high, most of all in the magnets Fe and FeSn, at 1.7 and 2.6 times the measured."}, "notes": ["BoltzTraP2 interpolated the bands from 1412 irreducible k-points. The sums over the Fermi surface are at 300 K, without spin–orbit coupling. The plasma frequency is Drude's, unscreened. All electrons are taken to have one mean free path λ, which isn't calculated. Correlations that make electrons heavier are left out."], "values": {"plasma_frequency_eV": 3.55, "rms_fermi_velocity_1e5_m_per_s": 5.5, "resistivity_times_mean_free_path_1e-16_ohm_m2": 22.6, "lowest_plasma_frequency_eV": 2.53, "highest_plasma_frequency_eV": 4.87, "resistivity_times_mean_free_path_along_best_axis_1e-16_ohm_m2": 12.1, "resistivity_times_mean_free_path_along_worst_axis_1e-16_ohm_m2": 44.9}, "structure": {"cell": {"a": 16.67, "b": 4.379, "c": 10.26, "beta": 125.3}, "sites": [["Y", "2a", 0, 0, 0], ["Y", "4i", 0.3034, 0, 0.2926], ["Pt", "4i", 0.1176, 0, 0.8326], ["Pt", "4i", 0.339, 0, 0.7365], ["In", "2c", 0, 0, 0.5], ["In", "4i", 0.1631, 0, 0.4287], ["In", "4i", 0.3185, 0, 0.9751], ["In", "4i", 0.4915, 0, 0.7076]], "relaxed_in": "r²SCAN", "starting_structure": "a calculated one from the Alexandria database"}, "ground_state": {"method": "r²SCAN", "program": "dft", "energy_above_hull_meV_per_atom": 57, "magnetic_order": "none"}, "notes_on_the_results": {"notes": ["The plasma frequency is 4.87 eV along b, 2.76 at 18° from the normal to the bc plane and 2.53 at 18° from c, with a root mean square of 3.55. On their own k-mesh, these sums have 0.35 states per eV and atom at the Fermi level.", "The resistivity times λ is 12.1 × 10⁻¹⁶ Ω m² along b, 36.4 at 10° from the normal to the bc plane and 44.9 at 10° from c, with a harmonic mean of 22.6."]}, "run_times": {"this_property": ["r²SCAN single point with band energies, 8 runs (14 atoms, 160 k-points): from 20 s (bands at 85 k-points) to 43 s (bands at 706 k-points) on 16 vCPUs, summing to 4.2 min.", "BoltzTraP2, band interpolation and Boltzmann transport, 4 runs (14 atoms): from 3 s (9 bands, 85 irreducible k-points) to 14 s (10 bands, 1,412 irreducible k-points) on 4 vCPUs (AMD EPYC), summing to 25 s.", "Together these used 68 vCPU-minutes."]}}